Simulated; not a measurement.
{"formula": "NiTiO3", "space_group": "R3c", "property": "Raman spectrum", "method": {"name": "harmonic modes at Γ, from force constants by displacements in r²SCAN+U, and Born charges and Raman tensors by perturbation theory in PBEsol, with Placzek's formula for a powder's areas at 532 nm and 300 K, off resonance", "program": "The DFT code, with our own scripts for the modes, their symmetries and their areas", "known_error": "In our tests on 11 magnets with a gap, ten of them with a U, half of 62 measured Raman lines were met within 1.2%, and nine in ten within 3.8%."}, "notes": ["Strongest means of largest area. Widths aren't calculated, and a narrow line may stand taller.", "At third order the DFT code takes a magnet only in a GGA without a U, whose gap is usually far too narrow, and the response may then be several times too large. So the lines' areas, the permittivity and any longitudinal frequency are unsettled, and nothing that rests on them counts as a value.", "Only a few kinds of bond are examined in naming a mode's motion, so it may also stretch others.", "Polar modes are given at their transverse frequencies, with only the Raman area that is scattered within about 15 cm⁻¹ of those. Their longitudinal and oblique waves scatter at other frequencies, and are left out of the lines, the total and the shares.", "Scattering by magnons is left out.", "The remaining notes are on the crystal's structure and ground state.", "In our tests on oxides of divalent Mn or Ni, the gap in r²SCAN with a U was mostly too narrow, by up to 1.8 eV.", "r²SCAN+U can choose the wrong magnetic order, or give one to a crystal that really has none."], "caution": "Some of these results are doubtful; see the notes after them.", "structure": {"cell": {"a": 5.035, "c": 13.815}, "sites": [["Ni", "6a", 0, 0, 0], ["Ti", "6a", 0, 0, 0.2076], ["O", "18b", 0.0374, 0.3465, 0.2683]], "relaxed_in": "r²SCAN+U (U = 2.4 eV on Ni and 1.4 eV on Ti)", "starting_structure": "a calculated one from the Alexandria database"}, "values": {"lines_allowed_by_symmetry": 13, "strongest_line_cm-1": null, "strongest_line_percent_of_area": null, "strongest_line_efficiency_1e-9_per_cm_per_sr": null, "total_efficiency_1e-9_per_cm_per_sr": null, "lines": [{"frequency_cm-1": 217, "symmetry": "E", "area_percent_of_strongest": null, "kinetic_energy_and_motion": "Ni 74%, Ti 20%"}, {"frequency_cm-1": 237, "symmetry": "A1", "area_percent_of_strongest": null, "kinetic_energy_and_motion": "Ni 50%, Ti 45%"}, {"frequency_cm-1": 247, "symmetry": "E", "area_percent_of_strongest": null, "kinetic_energy_and_motion": "Ti 52%, Ni 35%"}, {"frequency_cm-1": 277, "symmetry": "E", "area_percent_of_strongest": null, "kinetic_energy_and_motion": "O 72%, Ni 24%"}, {"frequency_cm-1": 309, "symmetry": "E", "area_percent_of_strongest": null, "kinetic_energy_and_motion": "Ti 47%, O 42%; stretches Ti–O"}, {"frequency_cm-1": 310, "symmetry": "A1", "area_percent_of_strongest": null, "kinetic_energy_and_motion": "O 76%, Ti 18%; stretches Ti–O"}, {"frequency_cm-1": 339, "symmetry": "E", "area_percent_of_strongest": null, "kinetic_energy_and_motion": "O 88%"}, {"frequency_cm-1": 391, "symmetry": "E", "area_percent_of_strongest": null, "kinetic_energy_and_motion": "O 87%"}, {"frequency_cm-1": 432, "symmetry": "E", "area_percent_of_strongest": null, "kinetic_energy_and_motion": "O 92%"}, {"frequency_cm-1": 441, "symmetry": "A1", "area_percent_of_strongest": null, "kinetic_energy_and_motion": "O 94%"}, {"frequency_cm-1": 571, "symmetry": "E", "area_percent_of_strongest": null, "kinetic_energy_and_motion": "O 94%; stretches Ti–O"}, {"frequency_cm-1": 589, "symmetry": "A1", "area_percent_of_strongest": null, "kinetic_energy_and_motion": "O 95%; stretches Ti–O"}, {"frequency_cm-1": 611, "symmetry": "E", "area_percent_of_strongest": null, "kinetic_energy_and_motion": "O 76%, Ti 24%; stretches Ti–O"}], "optical_modes_by_where_symmetry_allows_them": {"Raman and infrared": "4A1 + 9E", "neither Raman nor infrared": "5A2"}, "mean_electronic_permittivity_in_PBEsol": null}, "ground_state": {"method": "r²SCAN+U", "program": "dft", "energy_above_hull_meV_per_atom": 10, "magnetic_order": "antiferromagnetic"}, "notes_on_the_results": {"notes": ["By the unsettled areas, the line of largest area, at 589 cm⁻¹ and of symmetry A1, has an efficiency of 6940 × 10⁻⁹ per cm and steradian, and 42% of the area of all the transverse lines. Together, they have 16629 × 10⁻⁹ per cm and steradian.", "In the vibration at 589 cm⁻¹, with the largest move of an atom taken as 0.1 Å, the first-order changes of length include −0.08 to +0.11 Å for Ti–O (1.86 to 2.14 Å long, and changing most at 1.86) and −0.04 to −0.03 Å for Ni–O (2.04 to 2.09 Å long, and changing most at 2.04).", "With a least direct gap of only 1.06 eV in PBEsol, the Raman strengths are rough, and in our test a gap of 1.2 eV gave ZnO the wrong strongest line. They grow fast as a gap narrows, so any error in the gap shows in them, and a laser of 2.33 eV that is near the real gap, or above it, gives other strengths, by resonance.", "A separate calculation of its harmonic spectrum, by frozen waves, found no imaginary mode at its own wavevectors.", "The remaining notes are on the crystal's structure and ground state.", "The crystal lies 10 meV per atom above another structure of this formula, a measured one (COD 9007389) in space group R-3."]}, "run_times": {"this_property": ["r²SCAN+U finite-difference Γ-point phonons with their ground state (10 atoms, 108 k-points, spin-polarised): 6.8 min on 16 vCPUs (AMD EPYC).", "PBEsol single point, 3 runs (10 atoms, spin-polarised): from 5 s (108 k-points) to 12 s (432 k-points) on 4 vCPUs (Intel Xeon), summing to 24 s.", "PBEsol DFPT Raman tensors and χ⁽²⁾ with their ground state (10 atoms, 5×5×5 k-mesh, 6×6×6 k-mesh for the field's response in a reduced basis, spin-polarised): 6.4 min on 16 vCPUs (AMD EPYC).", "PBEsol DFPT permittivity and Born charges with their ground state (10 atoms, 108 k-points, further k-points of its own for the field's response, spin-polarised): 19 s on 16 vCPUs (AMD EPYC).", "PBEsol single point with band energies, 2 runs (10 atoms, 432 k-points, spin-polarised): 8 s (bands at 97 k-points) and 12 s (bands at 94 k-points) on 16 vCPUs (AMD EPYC).", "PBEsol single point with band energies (10 atoms, 432 k-points, bands at 30 k-points, spin-polarised): 13 s on 4 vCPUs (Intel Xeon).", "Together these used 3.7 vCPU-hours."]}}